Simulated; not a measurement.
{"formula": "Mg3Pd2Ga", "space_group": "Fd-3m", "property": "relaxed structure and formation energy", "method": {"name": "r²SCAN", "program": "dft", "known_error": "On alloys and other crystals with few anions or none in our tests, it missed measured formation enthalpies by 0.05 eV per atom and volumes by 1.5% on average. Its competing phases and elements may have used any of our builds. Put on one zero, their energies agreed within 0.13 meV per atom in nine of ten, but about one magnetic run in fifty ended in another state."}, "notes": ["A learned potential took the relaxation's first steps, and DFT finished it. No distortion of lower symmetry was looked for, except any that an order of spins or orbitals brings, so the crystal may be unstable against one.", "The hull is built from a list of measured and predicted phases of these elements, in the same method. Most of those were relaxed by a learned potential and then loosely by DFT, which in a few left the potential's cell as it was.", "In our tests the cohesive energies of 22 transition metals missed by 0.4 eV per atom on average, and a compound carries its elements' errors in proportion.", "The states at the Fermi level are averaged over about 0.1 eV.", "The formation energy is relative to hcp Mg, fcc Pd (ferromagnetic in r²SCAN, unlike the real metal; the moments lower that metal by about 10 meV per Pd atom) and α-Ga.", "Our list of phases has no other structure of this formula, so none was compared."], "values": {"formation_energy_eV_per_atom": -0.603, "energy_above_hull_meV_per_atom": 0, "cohesive_energy_eV_per_atom": 3.3, "band_gap_eV": 0.0, "states_at_fermi_level_per_eV_per_atom": 0.4, "unenhanced_sommerfeld_coefficient_mJ_per_K2_per_mol_of_atoms": 0.95, "density_g_per_cm3": 5.68, "volume_Å3_per_atom": 17.31, "magnetic_order": "none", "dimensions_of_bonding": 3, "is_polar": false, "nearest_neighbours_Å": {"Pd–Ga": 2.6, "Mg–Pd": 2.73}, "neighbours": {"Mg": "4 Pd (2 at 2.73 and 2 at 2.96 Å), 2 Ga at 2.99 Å and 8 Mg (4 at 3.10 and 4 at 3.27 Å)", "Pd": "3 Ga at 2.60 Å, 6 Mg (3 at 2.73 and 3 at 2.96 Å) and 3 Pd at 2.97 Å [icosahedron]", "Ga": "6 Pd at 2.60 Å and 6 Mg at 2.99 Å [icosahedron]"}, "lowest_mixture_of_other_formulas": [{"formula": "Mg2PdGa", "space_group": "P6_3/mmc", "share_of_atoms": 0.667, "formation_energy_eV_per_atom": -0.504, "structure_is_from": "OQMD"}, {"formula": "MgPd", "space_group": "Pm-3m", "share_of_atoms": 0.333, "formation_energy_eV_per_atom": -0.717, "structure_is_from": "the Materials Project"}], "energy_above_that_mixture_meV_per_atom": -27}, "structure": {"origin_choice": 2, "cell": {"a": 11.846}, "sites": [["Mg", "48f", 0.4299, 0.125, 0.125], ["Pd", "32e", 0.2137, 0.2137, 0.2137], ["Ga", "16c", 0, 0, 0]], "relaxed_in": "r²SCAN", "before_relaxation": {"source": "a guess, made by putting other elements into another crystal's structure, and relaxing or resizing it with learned potentials", "space_group": "Fd-3m", "origin_choice": 2, "cell": {"a": 11.83}, "sites": [["Mg", "48f", 0.428, 0.125, 0.125], ["Pd", "32e", 0.2145, 0.2145, 0.2145], ["Ga", "16c", 0, 0, 0]]}}, "notes_on_the_results": {"notes": ["The relaxed crystal is itself among the listed phases, one built by analogy with a form of Mg₃Ni₂Ga.", "No lower state came from starting with parallel spins."]}, "run_times": {"relaxation_and_ground_state": ["The learned potential PET-MAD, first guess at the structure, which DFT may not use (24 atoms): 10 s on 4 vCPUs (AMD EPYC).", "r²SCAN single point, 3 runs (24 atoms): from 24 s (5×5×5 k-mesh, light settings) to 42 s (6×6×6 k-mesh) on 4 vCPUs (Intel Xeon), summing to 94 s.", "r²SCAN single point, 2 runs (24 atoms, 5×5×5 k-mesh, spin-polarised, light settings): 8 to 14 s each on 16 vCPUs.", "r²SCAN relaxation (24 atoms, 5×5×5 k-mesh, 5 steps): 17 s on 16 vCPUs (Intel Xeon).", "r²SCAN single point with band energies (24 atoms, 5×5×5 k-mesh, bands at 29 k-points): 24 s on 16 vCPUs (Intel Xeon).", "Together these used 24 vCPU-minutes."]}}